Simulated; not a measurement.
{"formula": "Tl2NiPu3O12", "space_group": "P-1", "property": "relaxed structure and formation energy", "method": {"name": "r²SCAN+U (U = 2.4 eV on Ni and 1 eV on Pu)", "program": "dft", "known_error": "On 18 oxides and halides of Np and Pu in our tests, each left out of the fit of its elements' energies, it missed measured formation enthalpies by 0.04 eV per atom on average, but, partly against estimated enthalpies, it put some halides 0.05 to 0.27 too low."}, "notes": ["DFT took every step of the relaxation. No distortion of lower symmetry was looked for, except any that an order of spins or orbitals brings, so the crystal may be unstable against one.", "The values with spin–orbit coupling rest on a further run, with no atom moved and the spins started along c. All the others leave it out.", "The hull is built from a list of measured and predicted phases of these elements, in the same method. Most of those were relaxed by a learned potential and then loosely by DFT, which in a few left the potential's cell as it was.", "The energies of the metals with a U, and of O₂, F₂ and Cl₂, each have a shift that is fitted to measured formation enthalpies.", "The density takes Pu's mass number as 244.", "A label such as Pu1 counts that element's sites, in the structure's order.", "The formation energy is relative to hcp Tl, Ni's fitted energy, Pu's fitted energy and O₂'s fitted energy.", "Our list of phases has no other structure of this formula, so none was compared.", "The moments on plutonium are the spins alone, without the orbital moment, which opposes the spin and is usually as large or larger. The real moments on plutonium, and their order, may be quite different, or they may vanish.", "Plutonium has no stable isotope, so this crystal is radioactive.", "The formation energy isn't corrected for spin–orbit coupling.", "In our tests on oxides, the gap in r²SCAN with a U missed measured ones by 0.5 eV on average, and was about as often too wide as too narrow.", "With spin–orbit coupling a gap in r²SCAN+U is usually too narrow, so it needn't be nearer the real one than the gap without.", "r²SCAN+U can choose the wrong magnetic order, or give one to a crystal that really has none.", "With a U, an order of the d orbitals can distort a crystal far more than it really does."], "caution": "Some of these results are doubtful; see the notes after them.", "values": {"formation_energy_eV_per_atom": -1.975, "energy_above_hull_meV_per_atom": 212, "band_gap_eV": 1.17, "gap_is_direct": true, "least_direct_gap_eV": 1.17, "density_g_per_cm3": 7.54, "volume_Å3_per_atom": 17.02, "magnetic_order": "ferromagnetic", "kind_of_order_is_decided_in_this_method": true, "net_moment_μB_per_formula_unit": 6.0, "band_gap_with_spin_orbit_eV": 0.91, "dimensions_of_bonding": 3, "is_polar": false, "nearest_neighbours_Å": {"Pu–O": 1.83, "Ni–O": 2.0, "Tl–O": 2.72}, "neighbours": {"Tl": "6 O at 2.72 to 3.30 Å [2 more O at 3.48 to 3.54 Å]", "Ni": "6 O (2 at 2.00 and 4 at 2.02 Å) [NiO₆ octahedron, angles 86 to 94°]", "Pu1": "6 O (2 at 1.88, 2 at 1.96 and 2 at 2.18 Å) [PuO₆ octahedron, uneven bonds]", "Pu2": "6 O (2 at 1.85, 2 at 1.92 and 2 at 2.27 Å) [PuO₆ octahedron, uneven bonds]", "Pu3": "6 O (2 at 1.83, 2 at 2.10 and 2 at 2.31 Å, the nearest two 180° apart) [PuO₆ octahedron, uneven bonds, angles 85 to 95°]", "O1 and O4": "2 Pu (1 at 1.92 to 1.96 and 1 at 2.27 to 2.31 Å) (135 to 139° apart) and 1 Tl at 3.13 to 3.14 Å", "O2": "1 Pu at 1.85 Å and 1 Ni at 2.02 Å", "O3": "1 Pu at 1.88 Å, 1 Ni at 2.00 Å and 1 Tl at 2.86 Å", "O5": "1 Pu at 1.83 Å, 1 Ni at 2.02 Å and 1 Tl at 3.24 Å", "O6": "2 Pu at 2.10 and 2.18 Å (132° apart) and 1 Tl at 2.72 Å"}, "shortest_distances_of_other_pairs_Å": {"Ni–Pu": 3.63, "Tl–Pu": 3.82, "Tl–Ni": 3.88, "Pu–Pu": 3.91}, "lowest_mixture_of_other_formulas": [{"formula": "PuO2", "space_group": "Fm-3m", "share_of_atoms": 0.5, "formation_energy_eV_per_atom": -3.613, "structure_is_from": "the Materials Project"}, {"formula": "Tl2O3", "space_group": "Ia-3", "share_of_atoms": 0.278, "formation_energy_eV_per_atom": -0.872, "structure_is_from": "the Materials Project"}, {"formula": "Ni7O8", "space_group": "Fm-3m", "share_of_atoms": 0.119, "formation_energy_eV_per_atom": -1.166, "structure_is_from": "our own calculations"}, {"formula": "O2", "share_of_atoms": 0.103}], "energy_above_that_mixture_meV_per_atom": 212}, "structure": {"cell": {"a": 7.262, "b": 7.299, "c": 7.357, "alpha": 65.48, "beta": 64.8, "gamma": 65.01}, "sites": [["Tl", "2i", 0.3463, 0.3071, 0.4942], ["Ni", "1a", 0, 0, 0], ["Pu", "1b", 0, 0, 0.5], ["Pu", "1c", 0, 0.5, 0], ["Pu", "1d", 0.5, 0, 0], ["O", "2i", 0.0483, 0.7016, 0.6608], ["O", "2i", 0.0537, 0.6868, 0.0663], ["O", "2i", 0.063, 0.0541, 0.6928], ["O", "2i", 0.2985, 0.3496, 0.9194], ["O", "2i", 0.3152, 0.9407, 0.9384], ["O", "2i", 0.3382, 0.9329, 0.3237]], "relaxed_in": "r²SCAN+U (U = 2.4 eV on Ni and 1 eV on Pu)", "before_relaxation": {"source": "a calculated one from the Alexandria database", "space_group": "R-3m", "cell": {"a": 7.843, "c": 17.49}, "sites": [["Tl", "6c", 0, 0, 0.3827], ["Ni", "3a", 0, 0, 0], ["Pu", "9d", 0.5, 0, 0.5], ["O", "18h", 0.1256, 0.8744, 0.9358], ["O", "18h", 0.1306, 0.8694, 0.193]]}}, "notes_on_the_results": {"notes": ["The crystal's relaxation began in space group R-3m with 18 atoms in the primitive cell, and didn't keep that symmetry.", "Through its 6 O, Tl shares faces with 1 Ni and 2 Pu, and corners with 3 Pu. Through its 6 O, Ni shares faces with 2 Tl, and corners with 6 Pu. Through its 6 O, Pu1 shares corners with 6 Tl, 2 Ni and 4 Pu (Pu–O–Pu 132 to 139°). Through their 6 O, Pu2 and Pu3 each share faces with 2 Tl, and corners with 2 Ni and 4 Pu (Pu–O–Pu 132 to 139°).", "Occupations of the d and f shells' natural orbitals, out of 1 for each spin, with U = 2.4 eV on Ni and 1 eV on Pu: Ni, majority 0.99 × 3, 0.98, 0.97 and minority 0.99 × 3, 0.16, 0.14; Pu3, majority 0.99, 0.98, 0.63, 0.38, 0.29, 0.21, 0.15 and minority 0.47, 0.26, 0.21, 0.14, 0.12, 0.07, 0.00; Pu2, majority 0.99, 0.62, 0.57, 0.29, 0.27, 0.25, 0.21 and minority 0.50, 0.42, 0.24, 0.21, 0.20, 0.17, 0.00; Pu1, majority 0.99, 0.60, 0.52, 0.36, 0.26, 0.25, 0.23 and minority 0.45, 0.38, 0.25, 0.23, 0.19, 0.17, 0.00. These 5f orbitals are found without spin–orbit coupling, which would mix them, so the real states are combinations of them.", "The electrons with a U may settle in several states, and this is the lowest that a search found in this cell. The orbitals with a U have less symmetry than the starting structure, and the atoms were free to follow.", "The band gap is direct, at the zone-boundary point k = (0.5, 0, 0). Both edges of the gap belong to the majority spin. The conduction bands are as low at the zone-boundary point k = (0, 0.5, 0), to within 0.01 eV. Here k is in the reciprocal axes of the conventional cell."]}, "run_times": {"relaxation_and_ground_state": ["The learned potential PET-OMat, first guess at the structure, which DFT may not use (18 atoms): 11 s on 4 vCPUs (AMD EPYC).", "r²SCAN+U single point, 21 runs (18 atoms): from 39 s (3×3×3 k-mesh, spin-polarised) to 11 min (36 k-points, spin-polarised) on 4 vCPUs (Intel Xeon), summing to 90 min.", "r²SCAN+U single point, 91 runs (spin-polarised): from 8 s (18 atoms, 3×3×3 k-mesh, light settings) to 3.1 min (36 atoms, 18 k-points, light settings) on 16 vCPUs, summing to 52 min.", "r²SCAN+U search for the lowest filling of the orbitals, 6 runs (18 atoms, spin-polarised, light settings): from 32 s (12 k-points) to 7.7 min (2×2×2 k-mesh) on 4 vCPUs (Intel Xeon), summing to 19 min.", "r²SCAN+U relaxation, 11 runs (spin-polarised): from 83 s (18 atoms, 144 k-points, 2 steps) to 12 min (18 atoms, 60 k-points, 27 steps) on 16 vCPUs, summing to 62 min.", "r²SCAN+U single point with band energies, 4 runs (18 atoms, spin-polarised): from 52 s (3×3×3 k-mesh, bands at 16 k-points) to 89 s (144 k-points, bands at 15 k-points) on 16 vCPUs, summing to 4.7 min.", "r²SCAN+U+SOC single point with band energies, 2 runs (18 atoms, 3×3×3 k-mesh): 8.3 min (bands at 16 k-points) and 12 min (with a search for the band edges over many further k-points) on 16 vCPUs.", "Together these used 44 vCPU-hours."]}}